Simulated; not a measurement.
{"fragment": "AlH(CH3)", "formula": "AlCH4", "covered_by": "CH2CHCH2*, 3 in the cell, or 3.0 a nm²", "face": "RhAl(110)", "about": "Part of a network of reactions for the thermal atomic layer deposition of RhAl on itself. The slab was cut from the crystal at rev-vdW-DF2's lattice (a = 2.990 Å), and is 6.4 Å thick, with its lowest 50% of atoms held and Al and Rh outermost. In rev-vdW-DF2 it had the lowest surface energy of 8 endings of 5 low-index faces that aren't polar, each in its smallest cell, at chemical potentials midway between those of the film's equilibria with its two neighbouring solids. In rev-vdW-DF2's tests of this slab with Cl, CO and an adatom, a finer k-mesh than the energies' moved an energy of adsorption by up to 0.04 eV (2.3%), a wider cell (where the site was the same) by 0.009 eV (0.5%), and more held layers by 0.06 eV (3.7%), where the percentages are of those energies' mean size.", "method": "Plane-wave PAW DFT in our DFT code. rev-vdW-DF2 made the structures and vibrations, from starts that learned potentials proposed, and r²SCAN+rVV10, optB88-vdW and RPBE are single points on those structures. optB88-vdW is close kin to rev-vdW-DF2, so their agreement shows little. RPBE has no dispersion, so it binds large fragments too weakly, to the slab and to each other. A star marks what is adsorbed. Energies are electronic, with no zero-point energy unless they say so. PET-MAD ran with D3 dispersion. The slab is Al32Rh32, with its lowest 32 atoms held, in a cell of 1.01 nm² by 25 Å, with a dipole correction. Its k-mesh is 2×2 shifted for structures and 3×3 for energies, which are extrapolated from a Gaussian smearing of 0.2 eV. Each energy had a search for lower electronic states. rev-vdW-DF2's also tested for a magnet, and the other methods have spin only where it found one. In a bond or a structure the slab's atoms are marked (s) and the layer's (l), and z is from the slab's highest atom under the layer alone. Atoms count as bonded within 1.22 times the sum of their covalent radii plus 0.1 Å, and hollows of different stacking aren't told apart. Wavenumbers are with the slab held still, so by the reduced mass the stretch of a bond to one of its atoms is too low, by up to about half where that atom is much the lighter. The layer is held still too, so the stretch of a heavy atom's bond to one of its light atoms can be several times too low. The layer's copies are spectators, and whatever the equation names is added to them. Every structure has that same count, which stay whole on the slab but are arranged anew, and its energy is taken against the layer alone, as its own search arranged it, which needn't be the lowest way. What is added can squeeze the spectators into the rest of a small cell, which can cost more than on a wide face at this coverage. Only a metal atom that is added, bare or in a complex, may bond to spectators, and not if one of its ligands is their like. Any other bond to one counts as another species, and so as another step. Whether such a layer would form, or last at a process's temperature, isn't tested here.", "the_layer_alone_in_rev-vdW-DF2": {"copies_by_their_bonds": {"C to 1 Rh (×3)": 3}}, "known_errors": ["Against 9 binding energies of H, O and small molecules on Ru, Rh and Ir, derived from measurements, the mean absolute error was 0.33 eV (29% of the mean size) in rev-vdW-DF2, 0.49 (43%) in r²SCAN+rVV10, 0.33 (29%) in optB88-vdW and 0.29 (25%) in RPBE. In rev-vdW-DF2, all of them were too strong. RPBE's error is mostly that of NH₃ and two alkanes, which it binds too weakly or not at all. In rev-vdW-DF2, 7 differences between them of over 0.2 eV (0.61 on average) were 25% off, and 100% had the right sign. So rev-vdW-DF2 missed our pass mark (0.2 eV and 25%, with differences under 50% off and 85% right in sign). Trends between faces are barely tested. No measured case had a halogen, a precursor or a large ligand, or was on Mo or a compound.", "In all 26 whole reactions that were checked against tabulated enthalpies (of metal halides, carbonyls and RuO₄), all four methods put the way from the gaseous precursor to the film too far uphill, by a mean 1.6 to 1.9 eV a molecule (47% to 57% of the mean size). Their spread doesn't show this error, and how it's shared among the steps is unknown.", "That check is of clean faces. Among spectators only two values were checked, water's binding among O on Ru and CO's barrier to burning among O on Rh (with 0.44 of a layer, against the measured 0.5), and the mean absolute error was 0.18 eV (20% of the mean size) in rev-vdW-DF2, 0.33 (37%) in r²SCAN+rVV10, 0.18 (21%) in optB88-vdW and 0.27 (30%) in RPBE. These are too few for a pass.", "A lower arrangement may exist. A fragment that is no step's reactant has seldom had such a start.", "Of 161 random states and tops on covered faces, a search twice as long from another seed found one lower by over 0.1 eV for 29 (18%), by 1.12 eV at most, and only a higher one for 25. It found one for 1 of the 2 that had none.", "In 14 random cases with no spin in the narrower cells, VASP's r²SCAN+rVV10 gave the saddles' heights over their two ends within 0.008 eV of this program's on average (1.0% of their mean size), and 0.04 eV at worst."], "search": "The learned potential PET-MAD relaxed 72 starts, and then 32 changes to the lowest. One more had DFT's state on the clean face, held while the spectators settled. Some were set aside, as it broke up (4 starts). Another learned potential relaxed the lowest again. DFT relaxed 4 of the proposed structures.", "reaction": "Al(solid) + CH4(g) → AlH(CH3)*", "its_energy_eV": {"covered": {"rev-vdW-DF2": -1.08, "r²SCAN+rVV10": -1.31, "optB88-vdW": -1.14, "RPBE": -0.53, "range": "0.78 eV, 77% of their mean size (0.23 eV without RPBE)", "signs": "agree"}, "clean": {"rev-vdW-DF2": -1.36, "r²SCAN+rVV10": -1.55, "optB88-vdW": -1.4, "RPBE": -0.94}}, "rise_from_the_clean_face_eV": {"rev-vdW-DF2": 0.28, "r²SCAN+rVV10": 0.25, "optB88-vdW": 0.26, "RPBE": 0.41, "range": "0.16 eV, 53% of their mean size (0.03 eV without RPBE)", "signs": "agree"}, "in_rev-vdW-DF2": {"bonded": "Al to 2 Al and 2 Rh; H to 1 Rh", "bonded_on_the_clean_face": "Al to 2 Al and 2 Rh; H to 1 Rh", "bonds_to_the_slab_Å": {"Al1–Rh(s)": [2.39, 2.49], "Al1–Al(s)": [2.94, 2.96], "H6–Rh(s)": [1.67]}, "own_bonds_Å": {"Al1–C2": 1.97, "C2–H3": 1.1, "C2–H4": 1.1, "C2–H5": 1.1, "Al1–H6": 1.94}, "bader_charge_e": 0.78, "bader_charges_e": {"Al1": 1.87, "C2": -0.73, "H3": 0.0, "H4": -0.0, "H5": -0.0, "H6": -0.36}, "work_function_eV": {"the_layer_alone": 3.93, "with_it": 3.76}, "wavenumbers_cm-1": "37 63 85 157 200 206 251 590 629 638 791 1172 1391 1395 1664 2916 2987 3001", "to_the_nearest_spectators_Å": ["Al1–H(l) 3.27", "Al1–H(l) 3.46", "Al1–H(l) 3.62"], "structure_Å": "Al1 0.00 0.00 1.86; C2 0.07 0.07 3.82; H3 -0.93 0.21 4.25; H4 0.46 -0.88 4.23; H5 0.72 0.88 4.19; H6 -1.12 -1.57 1.64; Al(s) -1.87 1.16 -0.11; Al(s) 1.69 -1.36 -0.13; Rh(s) 0.73 1.06 -0.15; Rh(s) -0.97 -1.34 0.00; H(l) -1.27 2.96 2.40; H(l) 1.86 2.83 2.57; H(l) 3.58 0.30 2.32"}, "notes_on_the_results": {"doubts": ["AlH(CH3)* on the clean face is 0.62 eV higher in rev-vdW-DF2 in the lowest pose found with no bond past the usual limit."]}, "run_times": ["a search for a fragment's layers with the learned potential PET-MAD (144 atoms): 6,071 s on 16 vCPUs (AMD EPYC).", "anneals by molecular dynamics, and relaxations with a learned potential, and not DFT (88 atoms): 100 s on one shared H100.", "relaxations with a learned potential, and not DFT, 2 runs (88 to 94 atoms): 2 to 3 s each on one shared H100.", "rev-vdW-DF2 relaxation of a slab in our DFT code, 9 runs (88 to 94 atoms): 71 to 382 s each on 16 vCPUs (AMD EPYC, Intel Xeon).", "rev-vdW-DF2 single point on a slab in our DFT code, with a search for lower electronic states, 3 runs (88 to 94 atoms): 27 to 237 s each on 16 vCPUs (AMD EPYC, Intel Xeon).", "a search for a fragment's poses with the learned potential PET-MAD (70 atoms): 108 s on 16 vCPUs (AMD EPYC).", "a search for a fragment's poses among spectators with the learned potential PET-MAD (94 atoms): 508 s on 16 vCPUs (AMD EPYC).", "a search for spectators' places around a held fragment with the learned potential PET-MAD (94 atoms): 129 s on 16 vCPUs (AMD EPYC).", "r²SCAN+rVV10 single point on a slab in our DFT code, with a search for lower electronic states, 2 runs (88 to 94 atoms): 95 to 136 s each on 16 vCPUs (AMD EPYC).", "optB88-vdW single point on a slab in our DFT code, with a search for lower electronic states, 2 runs (88 to 94 atoms): 35 to 46 s each on 16 vCPUs (AMD EPYC).", "RPBE single point on a slab in our DFT code, with a search for lower electronic states, 2 runs (88 to 94 atoms): 34 to 42 s each on 16 vCPUs (AMD EPYC).", "rev-vdW-DF2 force constants of an adsorbate by finite differences in our DFT code (94 atoms): 886 s on 16 vCPUs (Intel Xeon)."]}